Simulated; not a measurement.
{"formula": "CaAu2Sn3", "space_group": "C2/m", "property": "relaxed structure and formation energy", "method": {"name": "r²SCAN", "program": "our DFT code", "known_error": "On alloys and other crystals with few anions or none in our tests, it missed measured formation enthalpies by 0.05 eV per atom and volumes by 1.5% on average. Its competing phases and elements may have used any of our builds. Put on one zero, their energies agreed within 0.13 meV per atom in nine of ten, but about one magnetic run in fifty ended in another state."}, "notes": ["A learned potential took the relaxation's first steps, and DFT finished it. No distortion of lower symmetry was looked for, except any that an order of spins or orbitals brings, so the crystal may be unstable against one.", "The values with spin–orbit coupling rest on a further run, with no atom moved. All the others leave it out. In our tests on six compounds, our DFT code and VASP differed by 0.01 eV per atom on average in the coupling's effect on the formation energy.", "The hull is built from a list of measured and predicted phases of these elements, in the same method. Most of those were relaxed by a learned potential and then loosely by DFT, which in a few left the potential's cell as it was.", "In our tests the cohesive energies of 22 transition metals missed by 0.4 eV per atom on average, and a compound carries its elements' errors in proportion.", "The states at the Fermi level are averaged over about 0.1 eV.", "A label such as Au1 counts that element's sites, in the structure's order.", "The formation energy is relative to fcc Ca, fcc Au and grey Sn.", "Our list of phases has no other structure of this formula, so none was compared.", "r²SCAN puts grey tin, the reference for Sn, about 0.1 eV per atom too far below white tin, the metal (against the real difference in Mehl et al., arXiv:2010.07168). So a metal's formation energy can be about 0.1 eV too high for each Sn atom, as our fit to measured intermetallics also finds, with a wide scatter. That changes its energy above the hull only where elemental Sn is a competing phase."], "values": {"formation_energy_eV_per_atom": -0.394, "energy_above_hull_meV_per_atom": 55, "cohesive_energy_eV_per_atom": 3.51, "band_gap_eV": 0.0, "states_at_fermi_level_per_eV_per_atom": 0.37, "unenhanced_sommerfeld_coefficient_mJ_per_K2_per_mol_of_atoms": 0.88, "density_g_per_cm3": 8.95, "volume_Å3_per_atom": 24.43, "magnetic_order": "none", "formation_energy_with_spin_orbit_eV_per_atom": -0.405, "band_gap_with_spin_orbit_eV": 0.0, "states_at_fermi_level_with_spin_orbit_per_eV_per_atom": 0.38, "dimensions_of_bonding": 3, "is_polar": false, "nearest_neighbours_Å": {"Au–Sn": 2.77, "Ca–Au": 3.15}, "neighbours": {"Ca": "6 Au (2 at 3.15, 2 at 3.24 and 2 at 3.56 Å), 7 Sn at 3.24 to 3.66 Å and 1 Ca at 3.68 Å [1 more Sn at 4.06 Å]", "Au1": "6 Sn at 2.79 to 2.90 Å and 2 Ca at 3.56 Å", "Au2": "4 Sn (2 at 2.77 and 2 at 2.92 Å), 1 Au at 2.80 Å and 4 Ca (2 at 3.15 and 2 at 3.24 Å)", "Sn1": "3 Au (2 at 2.77 and 1 at 2.87 Å), 3 Sn (1 at 2.87 and 2 at 3.22 Å) and 2 Ca at 3.52 and 3.64 Å", "Sn2": "3 Au (2 at 2.90 and 1 at 2.92 Å), 5 Sn (2 at 3.22, 2 at 3.32 and 1 at 3.46 Å) and 3 Ca (1 at 3.24 and 2 at 3.66 Å)", "Sn3": "4 Au (1 at 2.79, 2 at 2.80 and 1 at 2.92 Å), 2 Ca at 3.39 Å and 3 Sn (1 at 3.46 and 2 at 3.56 Å) [1 more Ca at 4.06 Å]"}, "lowest_mixture_of_other_formulas": [{"formula": "CaAuSn", "space_group": "Pnma", "share_of_atoms": 0.5, "formation_energy_eV_per_atom": -0.802, "structure_is_from": "the Materials Project"}, {"formula": "Au2Sn3", "space_group": "Pnma", "share_of_atoms": 0.417, "formation_energy_eV_per_atom": -0.115, "structure_is_from": "our own calculations"}, {"formula": "Sn", "share_of_atoms": 0.083}], "energy_above_that_mixture_meV_per_atom": 55}, "structure": {"cell": {"a": 16.775, "b": 4.416, "c": 8.656, "beta": 113.9}, "sites": [["Ca", "4i", 0.1186, 0, 0.1252], ["Au", "4i", 0.2041, 0, 0.6615], ["Au", "4i", 0.4913, 0, 0.1544], ["Sn", "4i", 0.0374, 0, 0.6811], ["Sn", "4i", 0.3142, 0, 0.1375], ["Sn", "4i", 0.3407, 0, 0.5553]], "relaxed_in": "r²SCAN", "before_relaxation": {"source": "a calculated one from the Alexandria database", "space_group": "C2/m", "cell": {"a": 16.932, "b": 4.417, "c": 8.808, "beta": 114.55}, "sites": [["Ca", "4i", 0.1196, 0, 0.1293], ["Au", "4i", 0.2106, 0, 0.673], ["Au", "4i", 0.4914, 0, 0.1523], ["Sn", "4i", 0.0386, 0, 0.6802], ["Sn", "4i", 0.3125, 0, 0.1261], ["Sn", "4i", 0.3413, 0, 0.5497]]}}, "notes_on_the_results": {"notes": ["The relaxed crystal is itself among the listed phases, one from Alexandria.", "No lower state came from starting with parallel spins."]}, "run_times": {"relaxation_and_ground_state": ["The learned potential PET-MAD, first guess at the structure, which DFT may not use (12 atoms): 12 s on 4 vCPUs (Intel Xeon).", "Our DFT code, r²SCAN single point, 5 runs (12 atoms): from 10 s (108 k-points, light settings) to 57 s (384 k-points) on 4 vCPUs, summing to 2.5 min.", "Our DFT code, r²SCAN relaxation (12 atoms, 144 k-points, 7 steps): 4 s on one H100 GPU.", "Our DFT code, r²SCAN single point with band energies (12 atoms, 200 k-points, bands at 239 k-points): 16 s on 16 vCPUs (AMD EPYC).", "Our DFT code, r²SCAN single point with density of states (12 atoms, 80 k-points, 640-point k-mesh for the density of states): 15 s on 16 vCPUs (AMD EPYC).", "Our DFT code, r²SCAN+SOC single point with density of states (12 atoms, 80 k-points, 640-point k-mesh for the density of states): 64 s on 16 vCPUs (AMD EPYC).", "Together these used 36 vCPU-minutes and 4 s of an H100."]}}